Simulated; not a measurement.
{"formula": "HgAl2Te4", "space_group": "I-4", "property": "Bader charges", "method": {"name": "r²SCAN+rVV10, with Bader's analysis of the density", "program": "our DFT code", "known_error": "In our tests on over 100 crystals, our DFT code's and VASP's mean charges of an element differed by 0.01 e in the median, and by about 0.3 e at most, in perchlorates, where our DFT code's match a calculation with all the electrons."}, "notes": ["A Bader charge is not an oxidation state: in a salt it's usually smaller, and in an alloy it also counts how the atoms share the space.", "Our own script averages the atoms' charges, and gives any maximum of the density on a bond between two like atoms of a non-metal or metalloid to those atoms.", "The values leave out spin–orbit coupling.", "The remaining notes are on the crystal's structure and ground state.", "The gap in r²SCAN+rVV10 is typically 20 to 30% too narrow, by our tests.", "With spin–orbit coupling a gap in r²SCAN+rVV10 is usually too narrow, so it needn't be nearer the real one than the gap without."], "values": {"mean_charges_e": {"Hg": 0.16, "Al": 1.98, "Te": -1.03}, "mean_basin_volumes_Å3": {"Hg": 28.7, "Al": 8.6, "Te": 44.7}}, "structure": {"cell": {"a": 6.176, "c": 11.795}, "sites": [["Hg", "2a", 0, 0, 0], ["Al", "2b", 0, 0, 0.5], ["Al", "2c", 0, 0.5, 0.25], ["Te", "8g", 0.2243, 0.2465, 0.6386]], "relaxed_in": "r²SCAN+rVV10", "starting_structure": "a calculated one from the Materials Project"}, "ground_state": {"method": "r²SCAN+rVV10", "program": "our DFT code", "energy_above_hull_meV_per_atom": 0, "magnetic_order": "none"}, "run_times": {"this_property": ["Our DFT code, r²SCAN+rVV10 single point with Bader charges (7 atoms, 200 k-points): 33 s on 4 vCPUs (AMD EPYC)."]}}